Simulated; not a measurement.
{"step": "Cu(P(CH3)3)* → Cu* + P(CH3)3*", "face": "Cu(111)", "about": "Part of a network of reactions for the thermal atomic layer deposition of Cu on itself. The slab was cut from the crystal at rev-vdW-DF2's lattice (a = 3.608 Å), and is 6.2 Å thick, with its lowest 50% of atoms held. In rev-vdW-DF2's tests of this slab with Cl, CO and an adatom, a finer k-mesh than the energies' moved an energy of adsorption by up to 0.02 eV (1.4%), a wider cell (where the site was the same) by 0.03 eV (2.2%), and more held layers by 0.04 eV (3.0%), where the percentages are of those energies' mean size.", "method": "Plane-wave PAW DFT in our DFT code. rev-vdW-DF2 made the structures and vibrations, from starts that learned potentials proposed, and r²SCAN+rVV10, optB88-vdW and RPBE are single points on those structures. optB88-vdW is close kin to rev-vdW-DF2, so their agreement shows little, and RPBE has no dispersion, so it binds large fragments too weakly. A star marks what is adsorbed. Each fragment is alone in its cell on a clean face, where a film that grows is crowded and rough. Energies are electronic, with no zero-point energy unless they say so. The slab is Cu64, with its lowest 32 atoms held, in a cell of 0.90 nm² by 25 Å, with a dipole correction. Its k-mesh is 2×2 shifted for structures and 4×4 shifted for energies, which are extrapolated from a Gaussian smearing of 0.2 eV. Each energy had a search for lower electronic states. rev-vdW-DF2's also tested for a magnet, and the other methods have spin only where it found one. Wavenumbers are with the slab held still, so by the reduced mass the stretch of a bond to one of its atoms is too low, by up to about half where that atom is much the lighter. Reactants and products are each at their lowest found, and apart, from runs that aren't among those timed here. Atoms count as bonded within 1.22 times the sum of their covalent radii plus 0.1 Å, and hollows of different stacking aren't told apart.", "search": "The learned potential PET-MAD began 36 scans and 80 guesses with the bonds half made, and refined the lowest, which it also tried at 24 other places. Another learned potential climbed from 32 copies of the lowest tops. DFT tried 3 of the lowest paths, and a lower one may exist. Moves between sites and conformers are taken to be faster than the step. One calculator jumped between all these structures, which is the likely cause of any warning on its trajectory's energy.", "known_errors": ["Against 15 barriers of small molecules on Ru, Rh, Ir and NiAl, derived from measurements (three are those of functionals that match molecular beams, one of them RPBE), the mean absolute error was 0.41 eV (46% of the mean size) in rev-vdW-DF2, 0.50 (55%) in r²SCAN+rVV10, 0.35 (39%) in optB88-vdW and 0.16 (18%) in RPBE. On average rev-vdW-DF2 put the 7 from the gas 0.56 eV (77%) too low, the 5 splittings on the surface 0.29 eV (31%) too low and the 3 recombinations 0.28 eV (22%) too high. In rev-vdW-DF2, 29 differences between them of over 0.2 eV (0.87 on average) were 58% off, and 86% had the right sign. So rev-vdW-DF2 missed our pass mark (0.2 eV and 25%, with differences under 50% off and 85% right in sign). RPBE met it. Trends between faces are barely tested. No measured case had a halogen, a precursor or a large ligand, or was on Mo or a silicide.", "In all 26 whole reactions that were checked against tabulated enthalpies (of metal halides, carbonyls and RuO₄), all four methods put the way from the gaseous precursor to the film too far uphill, by a mean 1.6 to 1.9 eV a molecule (47% to 57% of the mean size). Their spread doesn't show this error, and how it's shared among the steps is unknown.", "A random 162 steps were searched again on PET-MAD alone, about three times as hard and from another seed. In rev-vdW-DF2 its top was over 0.1 eV lower (about 14% of a typical barrier) in 24, and that much higher in 11. Only 10 of the lower ones were converged saddles that lead to the products, and those were at most 0.5 eV lower.", "As a test of the program alone, VASP made r²SCAN+rVV10 single points on the same structures for 1099 steps of smaller fragments without spin. Its barriers differed from our DFT code's by a mean 0.004 eV (0.6% of their mean size), and by at most 0.03."], "outcome": "The top is a saddle that was converged on DFT's forces, with a negative curvature along its mode. DFT relaxations from its two sides gave the structures before and after it. Those could stop at 0.05 eV/Å, so either may be a shelf and no true minimum.", "top_above_the_reactants_eV": {"rev-vdW-DF2": 0.7, "r²SCAN+rVV10": 0.63, "optB88-vdW": 0.71, "RPBE": 1.05, "range": "0.42 eV, 54% of their mean size (0.08 eV without RPBE)"}, "reaction_energy_eV": {"rev-vdW-DF2": 0.17, "r²SCAN+rVV10": 0.14, "optB88-vdW": 0.17, "RPBE": 0.54, "range": "0.40 eV, 157% of their mean size (0.03 eV without RPBE)", "signs": "agree"}, "rates": {"about": "By transition-state theory, at kT/h over the highest in free energy of the top and the two sides, with no tunnelling, diffusion or count of equivalent paths. Where two fragments meet, a constant is per site, and is to be multiplied by both coverages. The adsorbate's atoms vibrate harmonically on a rigid slab, with imaginary modes and those under 50 cm⁻¹ raised to that, which understates the entropy of what is loosely bound.", "°C": [200, 300, 400], "forward": {"rev-vdW-DF2_zero_point_change_to_the_top_eV": -0.03, "rev-vdW-DF2_prefactor_over_the_top_at_300_°C_per_s": "1.9e+12", "log10_rate_constant_per_s": {"rev-vdW-DF2": [5.1, 6.4, 7.3], "r²SCAN+rVV10": [5.8, 6.9, 7.7], "optB88-vdW": [5.0, 6.3, 7.2], "RPBE": [1.4, 3.3, 4.6], "range": [4.4, 3.6, 3.1], "range_without_RPBE": [0.8, 0.6, 0.5]}}, "backward": {"rev-vdW-DF2_zero_point_change_to_the_top_eV": -0.02, "rev-vdW-DF2_prefactor_over_the_top_at_300_°C_per_s": "3.5e+12", "log10_rate_constant_per_s": {"rev-vdW-DF2": [7.1, 8.1, 8.8], "r²SCAN+rVV10": [7.5, 8.4, 9.0], "optB88-vdW": [7.0, 8.0, 8.7], "RPBE": [7.4, 8.3, 8.9], "range": [0.5, 0.4, 0.3], "range_without_RPBE": [0.5, 0.4, 0.3]}}}, "in_rev-vdW-DF2": {"apart": {"Cu(P(CH3)3)*": "Cu to 3 Cu", "Cu*": "Cu to 3 Cu", "P(CH3)3*": "P to 1 Cu"}, "along_the_path": {"before": {"eV_against_the_top_on_the_structures_mesh": -0.65, "parting_Cu1–P6_Å": 2.2, "bonded": "Cu to 3 Cu"}, "top": {"eV_against_the_top_on_the_structures_mesh": 0.0, "parting_Cu1–P6_Å": 2.43, "bonded": "Cu to 4 Cu; P to 1 Cu"}, "after": {"eV_against_the_top_on_the_structures_mesh": -0.39, "parting_Cu1–P6_Å": 3.68, "bonded": "Cu to 3 Cu; P to 1 Cu"}}, "at_the_top": {"bonds_to_the_slab_Å": {"Cu1–Cu(s)": [2.32, 2.32, 2.61, 2.68], "P6–Cu(s)": [2.54]}, "own_bonds_Å": {"Cu1–P6": 2.43, "C2–P6": 1.87, "P6–C7": 1.83, "P6–C11": 1.84}, "bader_charge_e": 0.22, "bader_charges_e": {"Cu1": 0.07, "C2": -0.48, "P6": 1.41, "C7": -0.53, "C11": -0.51}, "work_function_eV": {"clean": 5.02, "with_it": 3.44}, "d_band_centre_of_the_bonded_atoms_when_clean_eV": -2.44, "largest_move_of_a_slab_atom_Å": 0.28, "wavenumbers_cm-1": "86i 32 40 47 102 118 129 139 180 191 200 219 242 268 304 611 672 707 773 797 825 920 926 932 1255 1262 1282 1385 1393 1395 1400 1409 1416 2912 2917 2923 2984 3002 3008 3020 3021 3022", "structure_Å": "Cu1 0.00 0.00 1.75; C2 1.03 -0.26 4.24; H3 1.46 -0.63 5.18; H4 -0.05 -0.44 4.25; H5 1.21 0.82 4.16; P6 1.86 -1.15 2.81; C7 1.63 -2.89 3.34; H8 2.27 -3.54 2.72; H9 1.90 -3.00 4.41; H10 0.59 -3.19 3.18; C11 3.61 -0.79 3.25; H12 3.84 0.26 3.01; H13 4.27 -1.43 2.65; H14 3.77 -0.98 4.32; Cu(s) 1.86 -1.08 0.27; Cu(s) 0.69 1.22 -0.11; Cu(s) -0.71 -1.21 -0.10; Cu(s) -1.84 1.06 0.11"}}, "run_times": ["a search for a fragment's poses with the learned potential PET-MAD (78 atoms): 394 s on 16 vCPUs (AMD EPYC).", "a search for a step's saddles with the learned potential PET-MAD (78 atoms): 1,796 s on 16 vCPUs (Intel Xeon).", "rev-vdW-DF2 search for a saddle and its ends in our DFT code, with the learned potential PET-MAD choosing the steps, 2 runs (78 atoms): 750 to 1,213 s each on 16 vCPUs (AMD EPYC, Intel Xeon).", "rev-vdW-DF2 relaxation of a slab in our DFT code (64 atoms): 33 s on 16 vCPUs (AMD EPYC).", "rev-vdW-DF2 single point on a slab in our DFT code, with a search for lower electronic states, 3 runs (64 to 78 atoms): 22 to 811 s each on 16 vCPUs (AMD EPYC, Intel Xeon).", "r²SCAN+rVV10 single point on a slab in our DFT code, with a search for lower electronic states, 2 runs (64 to 78 atoms): 210 to 312 s each on 16 vCPUs (AMD EPYC).", "optB88-vdW single point on a slab in our DFT code, with a search for lower electronic states, 2 runs (64 to 78 atoms): 73 to 156 s each on 16 vCPUs (Intel Xeon).", "RPBE single point on a slab in our DFT code, with a search for lower electronic states, 2 runs (64 to 78 atoms): 50 to 127 s each on 16 vCPUs (AMD EPYC, Intel Xeon).", "searches for saddles and their ends with a learned potential, and not DFT (78 atoms): 19 s on one shared H100.", "rev-vdW-DF2 force constants of an adsorbate by finite differences in our DFT code, 3 runs (78 atoms): 621 to 1,646 s each on 16 vCPUs (AMD EPYC, Intel Xeon)."]}